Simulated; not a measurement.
{"formula": "Ag2HgSiTe2Se2", "space_group": "Fmm2", "property": "dielectric response", "method": {"name": "r²SCAN perturbation theory for the field, and r²SCAN+rVV10 finite displacements for the vibrations, at 0 K", "program": "dft", "known_error": "In our tests against measurements, in r²SCAN, electronic permittivities were typically 5% off (81 crystals)."}, "notes": ["The values leave out spin–orbit coupling.", "The remaining notes are on the crystal's structure and ground state.", "r²SCAN+rVV10 puts Cu's and Ag's filled d levels too high, so such a compound's gap is typically 0.6 to 1.1 eV too narrow, and can close."], "caution": "Some of these results are doubtful; see the notes after them.", "structure": {"cell": {"a": 8.542, "b": 8.739, "c": 12.099}, "sites": [["Ag", "8b", 0.25, 0.25, 0], ["Hg", "4a", 0, 0, 0.2464], ["Si", "4a", 0, 0, 0.7229], ["Te", "8c", 0, 0.2215, 0.8571], ["Se", "8d", 0.2218, 0, 0.617]], "relaxed_in": "r²SCAN+rVV10", "starting_structure": "a calculated one from the Open Quantum Materials Database"}, "values": {"static_permittivity": null, "electronic_permittivity": null, "ionic_permittivity": null, "refractive_index": null, "principal_refractive_indices": null, "birefringence": null, "reflectance_below_the_gap": null, "electronic_polarisability_Å3_per_formula_unit": null, "static_permittivity_tensor": null, "electronic_permittivity_tensor": null, "born_charges_e": null, "infrared_active_frequencies_cm-1": null, "permittivity_that_each_adds": null, "other_optical_frequencies_cm-1": null, "highest_polar_longitudinal_frequency_cm-1": null}, "ground_state": {"method": "r²SCAN+rVV10", "program": "dft", "energy_above_hull_meV_per_atom": 77, "magnetic_order": "none"}, "notes_on_the_results": {"notes": ["The numbers that follow are only as calculated, and are too unsure to count as results. In r²SCAN+rVV10 the least direct gap is only 0.23 eV, under our limit of 0.3 eV, below which the response to a field may not be converged.", "Electronic permittivity ε∞, with the ions held: 9.76 along a, 12.55 along b and 9.35 along c, with a mean of 10.56. Well below the gap and above the vibrations, the mean gives a refractive index of 3.249, and the birefringence is 0.484. The least direct gap is only 0.23 eV in r²SCAN+rVV10, whose gaps are usually too narrow, so the electronic permittivity and the figures that grow with it may be too large. In our tests r²SCAN's ε∞ was 7% above measurement in GaAs, but 29% in Cu₂O, whose band edge has d states.", "Born charges in e, as means over directions: Ag +1.21, Hg +2.79 (principal values +1.67, +3.19 and +3.51), Si +2.62 (principal values +2.05, +2.70 and +3.11), Te −1.66 (principal values −2.95, −1.29 and −0.73), Se −2.26 (principal values −3.58, −1.65 and −1.54). For a shift and a field along c they are +1.28, +1.67, +2.05, −1.36 and −1.78.", "The static permittivity is too unsure to count as a result. A polar vibration, at 16i cm⁻¹, is too near zero to tell whether the crystal would distort, since for such a vibration a real frequency under 20 cm⁻¹ can't be told from an imaginary one. From the electrons and the real vibrations alone, the static permittivity would be 17.1 along a, 17.1 along b and 11.6 along c, with a mean of 15.3. That leaves out a polar vibration that came out imaginary or at zero, so a real crystal's value may be far higher for a field along that vibration's dipole.", "Optical vibrations at Γ, without the longitudinal shift, run from 16i to 383 cm⁻¹, and number 21. The lowest optical vibration's kinetic energy is 56% Hg, 23% Ag and 15% Te, and the highest one's 82% Si and 17% Se. With the field that a long polar wave brings, the highest frequency in any direction is 399 cm⁻¹."]}, "run_times": {"this_property": ["r²SCAN+rVV10 finite-difference Γ-point phonons with their ground state, 2 runs (8 atoms): 72 s (180 k-points) and 6.9 min (768 k-points) on 16 vCPUs (AMD EPYC).", "r²SCAN DFPT permittivity and Born charges with their ground state (8 atoms, 180 k-points, further k-points of its own for the field's response): 3.1 min on 16 vCPUs (Intel Xeon).", "Together these used 3.0 vCPU-hours."]}}